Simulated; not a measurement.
{"title": "On chlorinated monoclinic HfO₂(-111), with 9.2 Cl per nm², one Hf atom takes 1 PMe₃", "sort": "ligand addition", "process": "A model of a step in thermal atomic layer etching. Materials and reagents are varied systematically, so this pair needn't be a known or workable etch.", "surface": "chlorinated monoclinic HfO₂(-111), with 9.2 Cl per nm². The reacting atom is one of the top Hf atoms, chosen for its bonds to Cl. As prepared it has 4 O and 3 Cl as neighbours, of which no Cl is terminal. But the starting surface here is a rebuilt form that a search found, 0.76 eV below the prepared one in r²SCAN+rVV10, in which the Hf atom has already come out onto the surface, 3.2 Å from its site, and has 5 Cl and 1 O as neighbours. Some O and Cl have also changed sites.", "notation": "Each energy is that of its equation's right side less the left, so it's negative where energy is released. What isn't in square brackets is a gas. PMe₃ is trimethylphosphine.", "series": [{"series": "On chlorides, heavier halides and chlorinated surfaces, a metal atom takes 1 PMe₃", "what_changes": "the surface", "here": "chlorinated monoclinic HfO₂(-111), with 9.2 Cl per nm²"}, {"series": "On surfaces of HfO₂ that end in a halide, a metal atom takes 1 PMe₃", "what_changes": "the face or the site", "here": "chlorinated monoclinic HfO₂(-111), with 9.2 Cl per nm²"}, {"series": "On chlorinated monoclinic HfO₂(-111), with 9.2 Cl per nm², one Hf atom takes 1 of a neutral base", "what_changes": "the ligand", "here": "PMe₃"}, {"series": "On chlorinated monoclinic HfO₂(-111), with 9.2 Cl per nm², one Hf atom takes one PMe₃ after another", "what_changes": "their number", "here": 1}], "method": {"slab": "The slab was cut from the bulk crystal, with 3 trilayers, of which the lowest is held. Some of the top layer's O were each exchanged for two Cl, at places that were sought with the learned potential PET-MAD and ranked in r²SCAN+rVV10. Its back has the same ending, which is held too. For this record DFT relaxed all but the 42 held atoms of the slab's 120 (Hf₃₆O₆₀Cl₂₄), in a periodic cell of 11.87 by 12.09 Å at 114° (1.31 nm²) that is 30 Å high.", "dft": "Plane-wave PAW DFT in our DFT code, with a cutoff of 570 eV (around which the plane waves fade out), the Γ point alone, Gaussian smearing of 0.02 eV and a dipole correction. Each gas is one molecule in a box, at the same cutoff. Structures were converged on r²SCAN+rVV10's own forces, to 0.03 eV/Å unless a doubt says otherwise, by our optimiser, in which a learned potential only chooses the next point. Each energy is then a single point with a search for lower electronic states, magnetic ones included. The values in HSE06-D3(BJ), rev-vdW-DF2, RPBE and ωB97M-V are such single points on r²SCAN+rVV10's structures, and not those methods' own minima or saddles. RPBE has no dispersion term, so can put a state that dispersion binds, as it does a large adsorbed molecule, far too high.", "search": "Each changed surface was searched with the potential PET-MAD-S 1.6, learned from r²SCAN without spin, with D3(BJ) added, in 288 to 528 relaxations from random starts, short hot dynamics, ligands placed anew and hops of anions. Only forms in which every ligand is whole and bonded to the reacting atom, and no other metal atom has moved by over 1.6 Å, were counted. Those counts include a deeper search, from new starts and with more moves of anions, for the starting surface and the surface without its Hf atom and 4 Cl. The prepared surface stays the start unless DFT puts another form over 0.1 eV lower. The vacancy was also searched without the limit on moves, which gained 0.1 eV at most. More starts were then made from these states' forms and their relatives' (with other ligands, or more or fewer, on this slab or a like one), and most were first relaxed and ranked with a second learned potential. Such a start led DFT to the given form of [the starting surface]. This record's counts and times leave out that ranking, and the starts that weren't kept. Molecules' shapes and spins were searched with the learned potential OrbMol-v2. DFT relaxed the lowest one or few of each, and its own lowest is given. A lower form may exist."}, "known_errors": ["This sort of step hasn't been checked against measurements on surfaces.", "A search with twice the effort and another seed led DFT to a form of one of the changed surfaces over 0.1 eV lower in 11 of 46 repeated cases (by up to 1.33 eV). Those repeats were made without any deeper search. On halides, slabs with 1.5 to 2.1 times the atoms changed 12 cases' energies by 0.076 eV on average (2.1% of their mean size), and by at most 0.22. VASP, on the same structures and where it found the same total moments, changed 26 cases' energies by 0.035 eV on average (1.3% of their mean size), and by at most 0.18. A finer k-mesh changed 24 cases' energies by 0.007 eV on average (0.2% of their mean size), and by at most 0.08.", "With two or more ligands on the atom, one search alone can miss a far lower form. ", "Molecules and crystals passed our check of the changes between like cases, against measured or tabulated enthalpies, which include the vibrations that these energies lack. r²SCAN+rVV10's mean errors, with their shares of the enthalpies' mean size, were 0.17 eV (5%) for 19 sublimations of halides, 0.10 eV (9%) for 13 gaseous dimers and adducts, 0.31 eV (33%) for 9 gas reactions that each exchange two to four F for Cl (half of it from InF₃ alone) and 0.33 eV (35%) for 4 reactions that form gaseous acetylacetonates. In the first two groups its values mostly lie above the enthalpies. On r²SCAN+rVV10's structures the four shares were 4, 8, 50 and 52% in HSE06-D3(BJ); 11, 10, 39 and 46% in rev-vdW-DF2; 43, 42, 41 and 53% in RPBE; 4, 5, 35 and 24% in ωB97M-V.", "Energies are electronic ones, extrapolated to no smearing, with no zero-point, thermal or entropy terms and no spin–orbit coupling. They hold for this slab and coverage, and the slab's size wasn't varied for this case.", "These are differences between minima. No barrier was calculated, nor any decomposition of the ligands, and each gas is the one written molecule, though some would condense or form larger ones."], "doubts": ["Its Cl are crowded, as close as about 3 Å, so taking one off also releases strain."], "values": [{"quantity": "energy for the atom to leave as its plain halide", "definition": "[the starting surface] → [the surface without its Hf atom and 4 Cl] + HfCl₄", "eV": {"r²SCAN+rVV10": 2.27, "HSE06-D3(BJ)": 2.53, "rev-vdW-DF2": 1.85, "RPBE": 0.02, "ωB97M-V": 2.51}, "agreement": "The 4 methods with dispersion agree on the sign, and span 0.68 eV, or 30% of r²SCAN+rVV10's value."}, {"quantity": "energy of the whole removal from this site", "definition": "[the starting surface] + PMe₃ → [the surface without its Hf atom and 4 Cl] + HfCl₄(PMe₃)", "eV": {"r²SCAN+rVV10": 1.17, "HSE06-D3(BJ)": 1.38, "rev-vdW-DF2": 0.88, "ωB97M-V": 1.43}}], "notes": ["In 144 relaxations, from the site as it was prepared, the potential found no minimum for the Hf atom with 1 PMe₃ on it, or for a state on the way to it. Most often a ligand was no longer bonded to the reacting atom. So the values that need it aren't given.", "Around the vacancy, 1 of the surface's own O has changed site. That state's energy includes this, on which the methods can differ much."], "states": {"about": "All of these are r²SCAN+rVV10's, unless a key names another method. An atom's number is its place in the cell, and a bonded neighbour is any atom within about 1.3 times the sum of the covalent radii. A slab's gap and edges are those of the whole thin slab at its k-points, surface states and underside included, so they aren't the material's own. Where a molecule has no bound empty level, its LUMO is a state of its box. The dipole is the whole cell's, and is positive where its positive end is on top. Numbers differ from state to state. Positions are those of the reacting atom, its ligands and their bonded neighbours, or of the atoms around a vacancy, with the vacuum along +z.", "each": [{"state": "the starting surface", "formula": "Hf₃₆O₆₀Cl₂₄", "other_starts_relaxed_by_dft_lie_higher_by_eV": [0.72, 0.72, 0.75, 0.76], "bonded_neighbours_Å": {"Hf107": "O104 2.06, Cl109 2.29, Cl110 2.34, Cl120 2.50, Cl114 2.52, Cl116 2.86"}, "bonds_that_tie_it_to_the_surface_Å": {"Hf107": [2.06, 2.5, 2.52, 2.86]}, "bader_charges_e": {"Hf107": 2.5}, "gap_eV": {"r²SCAN+rVV10": 3.55, "HSE06-D3(BJ)": 4.51}, "band_edges_from_the_vacuum_eV": {"r²SCAN+rVV10": {"highest_filled": -7.9, "lowest_empty": -4.36}, "HSE06-D3(BJ)": {"highest_filled": -8.5, "lowest_empty": -4.0}}, "dipole_e_Å": -0.1, "positions_Å": "O104 6.71 9.08 15.71; Hf107 6.29 8.54 17.65; Cl109 7.94 8.76 19.23; Cl110 4.61 7.65 19.00; Cl114 7.03 6.25 16.92; Cl116 3.93 8.69 16.04; Cl120 5.54 10.93 17.63"}, {"state": "PMe₃", "formula": "PC₃H₉", "bader_charges_e": {"P1": 1.6}}, {"state": "the surface without its Hf atom and 4 Cl", "formula": "Hf₃₅O₆₀Cl₂₀", "other_starts_relaxed_by_dft_lie_higher_by_eV": [0.0, 0.34, 0.34, 0.5], "bonded_neighbours_Å": {"Cl115": "Hf94 2.48, Hf101 2.60", "O104": "Hf88 1.93, Hf101 1.98", "Hf101": "O104 1.98, O98 1.98, O77 2.00, O93 2.15, O87 2.29, Cl115 2.60", "Hf94": "O99 2.06, O85 2.11, O82 2.12, O93 2.16, O73 2.22, Cl115 2.48, Cl111 2.68", "Cl108": "Hf59 2.53, Hf89 2.55", "Cl109": "Hf95 2.54, Hf100 2.62", "Hf89": "O105 2.04, O80 2.05, O85 2.20, O83 2.25, O71 2.34, Cl114 2.38, Cl108 2.55", "Hf88": "O104 1.93, O84 2.08, O92 2.14, O79 2.20, O72 2.24, O87 2.26, Cl113 2.69"}, "gap_eV": {"r²SCAN+rVV10": 3.48, "HSE06-D3(BJ)": 4.45}, "dipole_e_Å": 0.34, "positions_Å": "Hf88 2.24 9.04 14.48; Hf89 7.80 5.41 14.71; Hf94 8.46 9.37 14.71; Hf101 5.12 10.62 14.81; O104 3.85 9.27 15.52; Cl108 5.81 6.82 13.96; Cl109 3.71 5.14 16.27; Cl115 6.57 9.03 16.29"}, {"state": "HfCl₄(PMe₃)", "formula": "HfPC₃H₉Cl₄", "bonded_neighbours_Å": {"Hf1": "Cl4 2.34, Cl2 2.34, Cl5 2.34, Cl3 2.35, P6 2.77"}, "bader_charges_e": {"Hf1": 2.39, "Cl2": -0.63, "Cl3": -0.64, "Cl4": -0.63, "Cl5": -0.63, "P6": 1.66}, "homo_lumo_gap_eV": {"r²SCAN+rVV10": 4.31, "HSE06-D3(BJ)": 5.16}, "positions_Å": "Hf1 8.18 7.71 8.67; Cl2 9.66 6.43 7.38; Cl3 6.47 6.13 8.95; Cl4 8.73 8.06 10.92; Cl5 6.95 9.38 7.57; P6 10.19 9.58 8.33; C7 11.81 9.08 8.99; C8 10.54 10.02 6.60; C9 9.87 11.19 9.13; H10 12.13 8.17 8.49; H11 11.72 8.88 10.05; H12 12.56 9.86 8.83; H13 11.33 10.76 6.53; H14 9.63 10.41 6.14; H15 10.83 9.12 6.06; H16 10.70 11.88 8.96; H17 9.74 11.03 10.20; H18 8.95 11.61 8.72"}, {"state": "HfCl₄", "formula": "HfCl₄", "bonded_neighbours_Å": {"Hf1": "Cl5 2.30, Cl4 2.30, Cl2 2.30, Cl3 2.30"}, "bader_charges_e": {"Hf1": 2.39, "Cl5": -0.6}}]}, "run_times": ["r²SCAN+rVV10 relaxation in our DFT code, with the learned potential PET-MAD choosing the steps, 17 runs (115 to 120 atoms): 49 to 124 s each on 16 vCPUs (AMD EPYC, AMD EPYC 9755).", "r²SCAN+rVV10 single point in our DFT code, with a search for lower electronic states, 17 runs (115 to 120 atoms): 109 to 306 s each on 16 vCPUs (AMD EPYC, AMD EPYC 9755).", "search for low forms with the learned potential PET-MAD and D3(BJ), 3 runs (115 to 120 atoms): 639 to 2,936 s each on 16 vCPUs (AMD EPYC, Intel Xeon).", "search for low forms with the learned potential PET-MAD and D3(BJ), 3 runs (115 to 120 atoms): 1,703 to 2,134 s each on 32 vCPUs (AMD EPYC, Intel Xeon).", "rev-vdW-DF2 single point in our DFT code, with a search for lower electronic states, 3 runs (115 to 120 atoms): 59 to 175 s each on 16 vCPUs (AMD EPYC, AMD EPYC 9755).", "RPBE single point in our DFT code, with a search for lower electronic states, 3 runs (115 to 120 atoms): 42 to 152 s each on 16 vCPUs (AMD EPYC, AMD EPYC 9755).", "HSE06-D3(BJ) single point in our DFT code, with a search for lower electronic states (120 atoms): 22 s on one H100.", "ωB97M-V single point in our DFT code, with a search for lower electronic states (120 atoms): 77 s on one H100.", "search for a molecule's low forms with the learned potential OrbMol-v2, 3 runs (5 to 18 atoms): 9 to 53 s each on 8 vCPUs (AMD EPYC, Intel Xeon).", "r²SCAN+rVV10 relaxation of a molecule in our DFT code, with the learned potential OrbMol-v2 choosing the steps, 3 runs (5 to 18 atoms): 17 to 49 s each on 16 vCPUs (AMD EPYC).", "r²SCAN+rVV10 single point of a molecule in our DFT code, with a search for lower electronic states, 2 runs (5 to 13 atoms): 38 to 41 s each on 8 vCPUs (AMD EPYC).", "rev-vdW-DF2 single point of a molecule in our DFT code, with a search for lower electronic states, 2 runs (5 to 13 atoms): 22 to 23 s each on 8 vCPUs (AMD EPYC).", "RPBE single point of a molecule in our DFT code, with a search for lower electronic states, 2 runs (5 to 13 atoms): 12 to 13 s each on 8 vCPUs (AMD EPYC).", "HSE06-D3(BJ) single point of a molecule in our DFT code, with a search for lower electronic states (13 atoms): 32 s on 8 vCPUs (AMD EPYC).", "ωB97M-V single point of a molecule in our DFT code, with a search for lower electronic states (13 atoms): 83 s on 8 vCPUs (AMD EPYC).", "HSE06-D3(BJ) single point in our DFT code, with a search for lower electronic states (115 atoms): 23 s on one H200.", "ωB97M-V single point in our DFT code, with a search for lower electronic states (115 atoms): 60 s on one H200.", "r²SCAN+rVV10 single point of a molecule in our DFT code, with a search for lower electronic states (18 atoms): 81 s on 16 vCPUs (AMD EPYC).", "rev-vdW-DF2 single point of a molecule in our DFT code, with a search for lower electronic states (18 atoms): 35 s on 16 vCPUs (AMD EPYC).", "RPBE single point of a molecule in our DFT code, with a search for lower electronic states (18 atoms): 30 s on 16 vCPUs (AMD EPYC).", "HSE06-D3(BJ) single point of a molecule in our DFT code, with a search for lower electronic states (18 atoms): 11 s on one H200.", "ωB97M-V single point of a molecule in our DFT code, with a search for lower electronic states, 2 runs (5 to 18 atoms): 16 to 35 s each on one H200.", "HSE06-D3(BJ) single point of a molecule in our DFT code, with a search for lower electronic states (5 atoms): 12 s on one H100.", "HSE06-D3(BJ) single point in our DFT code, with a search for lower electronic states (115 atoms): 547 s on 16 vCPUs (AMD EPYC).", "ωB97M-V single point in our DFT code, with a search for lower electronic states (115 atoms): 2,744 s on 16 vCPUs (AMD EPYC)."]}